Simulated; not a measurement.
{"material": "amorphous Sc₀.₉Lu₀.₁O₁.₅ on GaN", "family": "amorphous insulators on GaN and silicon carbide", "design": {"channel": "GaN", "host": "Sc", "guest": "Lu", "share": 0.1, "nitrogen": 0}, "what": "one cell of amorphous Sc₀.₉Lu₀.₁O₁.₅", "formula": "Lu4Sc38O63", "method": "Quenched from the melt with the learned potential PET-MAD, which also gave the vibrations, and relaxed with its cell in r²SCAN (our DFT code). The gap with vibrations is from one snapshot, so its difference from the gap at rest is noisy. A gap is at Γ. It passes over one filled level for every 20 anions, and up to as many empty ones that are spread over fewer than ten atoms. Our DFT code is version 0.2.0, and VASP is version 6.6.1, in our patched build r10. PET-MAD gives forces in two ways, as the gradient of its energy and by a quicker direct prediction, which needn't agree with it. This cell was quenched with the gradient, and the glasses in the method's own check against measurements with the direct forces. The optical permittivity is from r²SCAN in VASP.", "check_against_measurements": {"summary": "Barriers for holes were compared with 18 photoemission values from three groups, mostly of simple oxides on GaN. A change of insulator within one group's values was 0.63 eV off, against 1.03 eV for predicting no change, but among the metal oxides alone it was hardly better than predicting no change. Barriers for electrons failed the same check (1.6 eV off, no better than no change), and oxynitrides, the interface's own dipole and the other properties are unchecked.", "properties": {"barrier for holes": {"bar": "missed, with an error in a change of 0.63 eV, where 0.5 was allowed and predicting no change gives 1.03", "least_change_taken_as_resolved": "0.65 eV"}}, "failed": {"barrier for electrons": "an error in a change of 1.63 eV, against a bar of 0.50 and 1.60 for predicting no change"}}, "known_limit": "Against 12 measured cases on GaN and SiC, ten of this method's conduction edges were within about 0.8 eV, as often high as low. MgO's was about 3 eV too low, and that of an oxide of Al and Ti 1.5 eV too high. So a change in the barrier for electrons between insulators was no better than predicting none.", "caveats": ["By our own rule, a cell is partly crystallised if its cations' strongest Bragg peak is over half a perfect crystal's. Glassy ones have 0.15 to 0.4 of it, and some lie between.", "The hybrid's gaps of these glasses can miss those of real films by about 2 eV either way. Silica's is 9.9 eV against a measured 8.9 (Afanas'ev and Stesmans, 2000), and MgO's barriers on GaN are 2.3 eV for holes and 0.1 for electrons, against a measured 1.2 and 2.8 (Supardan and colleagues, 2019)."], "quench_ps": 13.8, "partly_crystallised": false, "density_g_cm3": 4.354, "optical_permittivity_zz": 4.158, "gap_ev": {"r2scan": 4.32, "hse06": 5.511, "dielectric_dependent_pbe0": 6.174, "dielectric_dependent_pbe0_with_vibrations": 5.856}, "cations": {"Lu": {"anions_around": 6.5, "median_bond_angstrom": 2.253}, "Sc": {"anions_around": 5.868, "median_bond_angstrom": 2.101}}, "largest_force_left_ev_angstrom": 0.024, "structure_from_learned_potential": {"lattice_angstrom": [[10.904, 0.0, 0.0], [0.0, 10.904, 0.0], [0.0, 0.0, 10.904]], "sites_fractional": [["Sc", 0.6099, 0.9762, 0.4392], ["O", 0.2815, 0.9661, 0.1832], ["Sc", 0.5849, 0.2122, 0.0798], ["Sc", 0.0591, 0.9371, 0.8477], ["Lu", 0.0555, 0.6566, 0.0272], ["Sc", 0.4189, 0.4768, 0.6202], ["O", 0.8596, 0.3413, 0.3602], ["Sc", 0.0836, 0.9398, 0.5534], ["Sc", 0.9061, 0.516, 0.3072], ["O", 0.0165, 0.1195, 0.4291], ["Sc", 0.805, 0.9415, 0.6762], ["O", 0.3239, 0.3395, 0.5361], ["O", 0.5954, 0.4014, 0.3903], ["O", 0.9228, 0.0316, 0.2061], ["O", 0.8005, 0.6049, 0.4346], ["O", 0.2429, 0.0321, 0.5403], ["O", 0.735, 0.8184, 0.0749], ["Sc", 0.1836, 0.1994, 0.4648], ["O", 0.5511, 0.1673, 0.4903], ["O", 0.7549, 0.1181, 0.7299], ["Sc", 0.9254, 0.6587, 0.5609], ["Sc", 0.2666, 0.4645, 0.9322], ["O", 0.4955, 0.9543, 0.2918], ["Lu", 0.7604, 0.7378, 0.8977], ["Sc", 0.6088, 0.219, 0.6716], ["O", 0.2254, 0.2861, 0.8576], ["Sc", 0.4296, 0.6806, 0.9066], ["O", 0.8804, 0.5919, 0.9497], ["O", 0.0142, 0.1136, 0.9086], ["O", 0.4484, 0.8908, 0.5284], ["O", 0.0513, 0.5842, 0.4228], ["O", 0.6926, 0.0779, 0.9867], ["Sc", 0.3358, 0.9439, 0.6814], ["O", 0.7856, 0.0786, 0.4757], ["Sc", 0.8239, 0.4361, 0.0518], ["O", 0.1561, 0.8376, 0.6872], ["Sc", 0.5588, 0.9729, 0.906], ["Sc", 0.5897, 0.4409, 0.8735], ["Sc", 0.5595, 0.7718, 0.6509], ["O", 0.2851, 0.5948, 0.5468], ["O", 0.0891, 0.2894, 0.5947], ["O", 0.7516, 0.5398, 0.1925], ["Sc", 0.098, 0.9708, 0.1576], ["Sc", 0.3289, 0.9603, 0.3813], ["O", 0.0926, 0.9012, 0.3497], ["Sc", 0.1508, 0.459, 0.5268], ["O", 0.4335, 0.1036, 0.0199], ["O", 0.0647, 0.5612, 0.67], ["Sc", 0.2028, 0.4515, 0.2255], ["O", 0.947, 0.7013, 0.2233], ["O", 0.3547, 0.5196, 0.7783], ["O", 0.6564, 0.8711, 0.7916], ["O", 0.1353, 0.3459, 0.3606], ["Sc", 0.0801, 0.2854, 0.0074], ["Sc", 0.4368, 0.2968, 0.3894], ["O", 0.2289, 0.045, 0.8028], ["O", 0.8139, 0.5719, 0.6764], ["O", 0.3079, 0.7749, 0.3322], ["Sc", 0.8364, 0.1954, 0.8855], ["Sc", 0.1066, 0.1882, 0.755], ["Sc", 0.7545, 0.9959, 0.1466], ["O", 0.0739, 0.4596, 0.9302], ["O", 0.1839, 0.6245, 0.1709], ["O", 0.9918, 0.0472, 0.6707], ["Sc", 0.9292, 0.4746, 0.7936], ["Sc", 0.4267, 0.8328, 0.1788], ["O", 0.5251, 0.2674, 0.8566], ["O", 0.2479, 0.3472, 0.0862], ["O", 0.8935, 0.2611, 0.0562], ["O", 0.7527, 0.3082, 0.5712], ["O", 0.6859, 0.8621, 0.5598], ["Sc", 0.7429, 0.7221, 0.2334], ["O", 0.6407, 0.3834, 0.0558], ["Sc", 0.8975, 0.962, 0.3797], ["Lu", 0.5394, 0.4854, 0.1918], ["O", 0.1282, 0.1549, 0.1424], ["Sc", 0.1151, 0.7197, 0.3114], ["O", 0.5386, 0.6842, 0.253], ["Sc", 0.6944, 0.4907, 0.5458], ["O", 0.4634, 0.2821, 0.2019], ["O", 0.5378, 0.6144, 0.5466], ["O", 0.9276, 0.8429, 0.5311], ["Sc", 0.9026, 0.2024, 0.583], ["O", 0.0057, 0.4285, 0.1688], ["O", 0.7405, 0.8944, 0.3102], ["Sc", 0.37, 0.1681, 0.8614], ["O", 0.773, 0.3865, 0.8722], ["O", 0.4725, 0.8341, 0.0003], ["O", 0.5977, 0.6322, 0.8405], ["O", 0.4734, 0.0518, 0.7555], ["Sc", 0.7042, 0.2455, 0.3923], ["O", 0.3189, 0.1519, 0.3454], ["O", 0.0729, 0.859, 0.0147], ["Lu", 0.9752, 0.2323, 0.2538], ["O", 0.9464, 0.2879, 0.7645], ["O", 0.6867, 0.1512, 0.2285], ["Sc", 0.317, 0.1599, 0.1605], ["O", 0.9018, 0.8463, 0.8061], ["O", 0.5765, 0.4074, 0.678], ["O", 0.4385, 0.5244, 0.0124], ["Sc", 0.2236, 0.6659, 0.7195], ["O", 0.223, 0.6567, 0.9086], ["O", 0.3926, 0.7762, 0.745], ["Sc", 0.416, 0.6478, 0.4015], ["O", 0.3694, 0.488, 0.3171]]}, "structure_after_r2scan": {"lattice_angstrom": [[10.95, -0.164, -0.201], [-0.164, 10.65, 0.091], [-0.201, 0.091, 11.18]], "sites_fractional": [["Sc", 0.6105, 0.9694, 0.4296], ["O", 0.2747, 0.9558, 0.181], ["Sc", 0.5728, 0.2238, 0.0734], ["Sc", 0.0622, 0.934, 0.8402], ["Lu", 0.0747, 0.6504, 0.0106], ["Sc", 0.4179, 0.4675, 0.6311], ["O", 0.8733, 0.3289, 0.374], ["Sc", 0.0839, 0.9446, 0.55], ["Sc", 0.8977, 0.5172, 0.3176], ["O", 0.0191, 0.1148, 0.4265], ["Sc", 0.8096, 0.9406, 0.6655], ["O", 0.3297, 0.3325, 0.532], ["O", 0.5983, 0.4034, 0.388], ["O", 0.9253, 0.03, 0.2052], ["O", 0.8025, 0.5863, 0.4521], ["O", 0.2488, 0.0338, 0.5378], ["O", 0.7428, 0.831, 0.0636], ["Sc", 0.1901, 0.2007, 0.4621], ["O", 0.5541, 0.1579, 0.4735], ["O", 0.7517, 0.1092, 0.7274], ["Sc", 0.9268, 0.6554, 0.5701], ["Sc", 0.2908, 0.4477, 0.9377], ["O", 0.4847, 0.9546, 0.2935], ["Lu", 0.7675, 0.7402, 0.8963], ["Sc", 0.6134, 0.1985, 0.6459], ["O", 0.217, 0.2792, 0.8634], ["Sc", 0.4328, 0.6844, 0.9136], ["O", 0.887, 0.5927, 0.9533], ["O", 0.0118, 0.1089, 0.8985], ["O", 0.4478, 0.8873, 0.5309], ["O", 0.0475, 0.5859, 0.4294], ["O", 0.6848, 0.0938, 0.9789], ["Sc", 0.3364, 0.9487, 0.6795], ["O", 0.7874, 0.0733, 0.4687], ["Sc", 0.8312, 0.4365, 0.056], ["O", 0.1605, 0.8351, 0.6795], ["Sc", 0.5622, 0.9709, 0.9016], ["Sc", 0.6002, 0.4369, 0.8709], ["Sc", 0.5547, 0.775, 0.6489], ["O", 0.2889, 0.5893, 0.5534], ["O", 0.0929, 0.2884, 0.588], ["O", 0.7554, 0.5454, 0.1966], ["Sc", 0.0925, 0.9624, 0.153], ["Sc", 0.3217, 0.9545, 0.3816], ["O", 0.1074, 0.9071, 0.3567], ["Sc", 0.1496, 0.4615, 0.5243], ["O", 0.4286, 0.0973, 0.0214], ["O", 0.0664, 0.5567, 0.6713], ["Sc", 0.2024, 0.4574, 0.2233], ["O", 0.9281, 0.7372, 0.2649], ["O", 0.363, 0.5223, 0.7836], ["O", 0.6549, 0.8696, 0.7877], ["O", 0.1386, 0.3487, 0.3563], ["Sc", 0.0835, 0.2735, 0.0003], ["Sc", 0.4365, 0.2995, 0.3841], ["O", 0.2263, 0.0438, 0.7941], ["O", 0.8127, 0.5704, 0.6865], ["O", 0.3081, 0.7651, 0.3371], ["Sc", 0.8367, 0.1932, 0.8771], ["Sc", 0.1006, 0.191, 0.7483], ["Sc", 0.7563, 0.0127, 0.139], ["O", 0.0792, 0.4558, 0.9333], ["O", 0.1659, 0.6361, 0.1769], ["O", 0.9898, 0.0496, 0.6616], ["Sc", 0.9332, 0.4723, 0.7978], ["Sc", 0.4191, 0.8295, 0.1803], ["O", 0.4616, 0.3194, 0.9162], ["O", 0.2433, 0.3449, 0.0937], ["O", 0.9021, 0.2567, 0.0511], ["O", 0.7497, 0.3035, 0.564], ["O", 0.6854, 0.8545, 0.5552], ["Sc", 0.7422, 0.734, 0.2207], ["O", 0.6445, 0.3976, 0.0545], ["Sc", 0.8977, 0.9484, 0.3709], ["Lu", 0.5414, 0.4916, 0.1919], ["O", 0.1274, 0.1469, 0.1388], ["Sc", 0.11, 0.7238, 0.3204], ["O", 0.5412, 0.6882, 0.2613], ["Sc", 0.6923, 0.4857, 0.5565], ["O", 0.465, 0.2836, 0.2019], ["O", 0.5374, 0.6036, 0.5591], ["O", 0.9283, 0.8414, 0.5268], ["Sc", 0.9086, 0.2074, 0.5588], ["O", 0.9928, 0.4386, 0.1793], ["O", 0.7297, 0.9055, 0.2971], ["Sc", 0.364, 0.1674, 0.8675], ["O", 0.777, 0.3767, 0.8756], ["O", 0.4777, 0.8385, 0.0077], ["O", 0.6014, 0.6251, 0.861], ["O", 0.4769, 0.0734, 0.7584], ["Sc", 0.7039, 0.2474, 0.3817], ["O", 0.3138, 0.1515, 0.3401], ["O", 0.0693, 0.8566, 0.0055], ["Lu", 0.9808, 0.234, 0.251], ["O", 0.9451, 0.2904, 0.7535], ["O", 0.6926, 0.1662, 0.217], ["Sc", 0.3163, 0.1545, 0.1603], ["O", 0.9051, 0.8394, 0.7915], ["O", 0.5703, 0.3769, 0.6897], ["O", 0.4193, 0.55, 0.0422], ["Sc", 0.2298, 0.6629, 0.72], ["O", 0.2311, 0.6586, 0.9029], ["O", 0.3984, 0.7848, 0.7511], ["Sc", 0.4227, 0.6431, 0.4048], ["O", 0.3699, 0.4857, 0.3172]]}, "run_times": ["r²SCAN and HSE06 on the channel's crystal in our DFT code (4 atoms): 11 s on 16 vCPUs (Intel Xeon).", "melt and quench of the insulator on the channel with PET-MAD, 10 runs (287 atoms): 831 to 2,193 s each on 16 vCPUs (AMD EPYC, Intel Xeon).", "r²SCAN relaxation of the stack in our DFT code, 10 runs (377 atoms): 356 to 1,057 s each on 16 vCPUs (AMD EPYC, Intel Xeon).", "melt, quench and vibrations of the glass with PET-MAD, on its energy's gradient, 6 runs (105 atoms): 2,833 to 3,141 s each on 4 vCPUs (AMD EPYC).", "r²SCAN relaxation of the glass in our DFT code, 6 runs (105 atoms): 116 to 1,113 s each on 16 vCPUs (AMD EPYC, Intel Xeon).", "levels of the glass in our DFT code, once with HSE06 and twice with dielectric-dependent PBE0, 6 runs (105 atoms): 228 to 482 s each on 16 vCPUs (AMD EPYC, Intel Xeon)."]}